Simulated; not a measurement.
{"formula": "Ni3In", "space_group": "P6_3/mmc", "property": "dilute substitutional solute", "of": {"solute": "Y"}, "method": {"name": "r²SCAN supercell, relaxed in a fixed cell and corrected for its strain", "program": "dft", "known_error": "In pure non-magnetic metals, plain r²SCAN missed 22 measured heats of solution by 0.13 eV on average and up to 0.5, 32 changes of volume by 0.6 Å³ and up to 3.8, with transition metals' the worst, and 18 bindings with a vacancy by 0.07 eV and up to 0.2, and all three heats at saturation were 0.3 to 0.7 eV too high; no compound was checked; no magnet was checked in this functional."}, "notes": ["One atom of Y took the place of one of In or Ni in an antiferromagnetic supercell of 64 atoms that repeats every 9.9 Å, and the atoms were relaxed in the fixed cell. Each of three unlike sites was calculated."], "caution": "The crystal's structure or ground state is in some doubt; see the notes after the results.", "values": {"replaces": "In", "heat_of_solution_from_its_element_eV": -0.81, "chemical_potential_of_the_replaced_atom_for_that_heat_from_its_element_eV": -0.44, "heat_of_solution_at_saturation_eV": 0.95, "change_of_volume_Å3_per_solute_atom": 6.1}, "structure": {"cell": {"a": 5.298, "c": 4.175}, "sites": [["Ni", "6h", 0.844, 0.688, 0.25], ["In", "2c", "1/3", "2/3", 0.25]], "relaxed_in": "r²SCAN", "starting_structure": "a calculated one from the Materials Project"}, "ground_state": {"method": "r²SCAN", "program": "dft", "energy_above_hull_meV_per_atom": 51, "magnetic_order": "antiferromagnetic"}, "notes_on_the_results": {"notes": ["Its heat of solution on In is −0.81 eV, counted from hcp Y (space group P6_3/mmc, ferromagnetic in r²SCAN, unlike the real metal; the moments lower that metal by about 40 meV per Y atom), so dissolving it gives off heat. By these energies the host lies above a mixture of other phases, and so can't grow in equilibrium. The conditions that those would set stand in for its growth, with a chemical potential, counted from the element at 0 K, of −0.44 eV for In. The heat would be 0.39 eV on Ni and 0.48 eV on Ni. At saturation the heat on In is 0.95 eV, with chemical potentials, counted from the elements at 0 K, of −1.75 eV for Y and −0.44 eV for In, in equilibrium with elemental Ni, solid NiIn from the Materials Project and solid YNi₅ from the Materials Project. The higher the heat at saturation, the less dissolves. The host lies 51 meV per atom above its competing phases of other formulas, and is taken as level with them for the chemical potentials, which is a convention: setting them by the host and some of those phases could move a heat by many times that much.", "With the Y on In, relaxing moves the nearest atoms: 12 Ni by 0.08 Å outwards on average. The Y stays on the site, and as nearest neighbours has 12 Ni at 2.71 to 2.74 Å. By the cell's stress and the host's bulk modulus, each atom of Y would swell the crystal by 6.1 Å³, or 48% of a mean atom's volume. For the fixed cell's strain, 0.02 eV has been taken off its energy there. The Y itself has next to no moment. The cell has a net moment of 0.45 μB.", "On Ni the Y would change the volume by +16.0 Å³, and has 8 Ni at 2.54 to 2.96 Å and 4 In at 2.85 to 2.94 Å. On Ni it would change the volume by +16.0 Å³, and has 8 Ni at 2.56 to 2.94 Å and 4 In at 2.84 to 2.93 Å.", "No site between the atoms was calculated. Each cell was relaxed again after the Y had been pushed 0.3 Å off its place, so that no symmetry could hold it. That gained no more than 0.02 eV. A lower form may still have been missed. Zero-point motion and the entropy of vibrations are left out.", "The remaining notes are on the crystal's structure and ground state.", "DFT often gives a metal weak moments that the real one lacks, so this one's may not be real.", "In its magnetic order, a distortion strains the crystal by up to 0.3%, which is averaged out in the structure that is given."]}, "run_times": {"this_property": ["Choice of a supercell: 2 s on 16 vCPUs (AMD EPYC).", "r²SCAN single point, 6 runs (spin-polarised): from 21 s (16 atoms, 768 k-points) to 8.5 min (64 atoms, 192 k-points) on 16 vCPUs, summing to 19 min.", "r²SCAN relaxation in a fixed cell, 9 runs (64 atoms, 3×3×3 k-mesh, spin-polarised): from 72 s (5 steps) to 6.2 min (4 steps) on 16 vCPUs, summing to 34 min.", "Together these used 14 vCPU-hours.", "Its runs, timed or not, include those on the perfect crystal, but not any shared ones behind its elements' energies and its competing phases."]}}